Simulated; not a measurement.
{"formula": "Au2Zn", "space_group": "I4/mmm", "property": "electric field gradients and quadrupole couplings", "method": {"name": "r²SCAN", "program": "dft", "known_error": "These runs use's own PAW data, which differ from the ground state's."}, "notes": ["The gradients are for atoms at rest. Vzz is the tensor's principal value of largest size. A coupling is the size of eQVzz/h, for the isotope's tabulated quadrupole moment Q (Stone, IAEA, INDC(NDS)-0833, 2021).", "Spin–orbit coupling is left out, which can move the gradients at and beside Au. In our tests it moved some heavy elements' by next to nothing, and Bi's in Bi₂Se₃ by over half."], "caution": "Some of these results are doubtful; see the notes after them.", "values": {"sites": {"Au": {"Vzz_1e21_V_per_m2": 3.28, "asymmetry": 0.0, "Vzz_axis": "along c", "isotope": "197Au", "quadrupole_coupling_size_MHz": 43.4, "highest_NQR_line_MHz": 21.7}, "Zn": {"Vzz_1e21_V_per_m2": -0.45, "asymmetry": 0.0, "isotope": "67Zn", "quadrupole_coupling_size_MHz": 1.33, "highest_NQR_line_MHz": 0.398}}}, "structure": {"cell": {"a": 3.013, "c": 10.744}, "sites": [["Au", "4e", 0, 0, 0.3458], ["Zn", "2a", 0, 0, 0]], "relaxed_in": "r²SCAN", "starting_structure": "a calculated one from the Alexandria database"}, "ground_state": {"method": "r²SCAN", "program": "dft", "energy_above_hull_meV_per_atom": 7, "magnetic_order": "none"}, "notes_on_the_results": {"notes": ["By Löwdin's projections in the DFT code, Au's d orbitals hold 9.79 electrons, and dxy + dx²−y² − (dxz + dyz)/2 − dz² is 0.00, with z along the axis of Vzz. These counts move charge from anions to cations, so they compare only between sites with like neighbours, and to about 0.03 electron. A positive imbalance makes Vzz more positive, but uneven p orbitals, which aren't counted, often outweigh it.", "The gradient at Au is less sure than the known error says. Those of linear gold(I) were 11 to 38% too small, and those of square-planar gold(III) up to 1.9 mm/s off, most of all where the measured one is near zero.", "At Zn, a coarser mesh of k-points may change the gradient by up to a quarter, or by 0.04 × 10²¹ V/m² where it is small.", "The remaining notes are on the crystal's structure and ground state.", "The crystal's relaxation began in space group Cmcm with 6 atoms in the primitive cell, and ended within 0.03 Å of the higher symmetry of space group I4/mmm."]}, "run_times": {"this_property": ["r²SCAN single point with electric field gradients (3 atoms, 21,600 k-points): 27 s on 4 vCPUs (Intel Xeon).", "r²SCAN single point with electric field gradients on a coarser k-mesh as a check (3 atoms, 8,000 k-points): 30 s on 4 vCPUs (Intel Xeon).", "r²SCAN single point (3 atoms, 4,608 k-points): 24 s on 4 vCPUs (Intel Xeon).", "Together these used 5.4 vCPU-minutes."]}}